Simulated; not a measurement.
{"formula": "Rb2KGdI6", "space_group": "C2", "property": "Mössbauer parameters", "of": {"nucleus": "155Gd"}, "method": {"name": "r²SCAN+rVV10", "program": "dft", "known_error": "In our tests its isomer shifts missed 17 measured ones by 0.02 mm/s on average, of a range of 0.7."}, "notes": ["The parameters are for atoms at rest. Velocities are for the γ ray of 86.5 keV. The coupling is eQVzz, for the ground level's tabulated quadrupole moment Q of +1270 mb (Stone, IAEA, INDC(NDS)-0833, 2021).", "The isomer shift is against a source in SmPd₃, from the density at the nucleus by a straight line that is fitted to the measured shifts of 17 sites. Thirteen of those sites are in closely related silicides, and none is in an oxide. In our tests on three metals, Vzz was 0.4 to 1.6 times the measured one.", "Spin–orbit coupling is left out, which can move the gradients at and beside Gd and I. In our tests it moved some heavy elements' by next to nothing, and Bi's in Bi₂Se₃ by over half.", "The gradients are those of the magnetic state, whose order, uneven filling of the orbitals or slight distortion can give a site a gradient or an asymmetry that the structure's symmetry forbids.", "The remaining notes are on the crystal's structure and ground state.", "The gap of a halide in r²SCAN+rVV10 is typically 25 to 35% too narrow, by our tests.", "With spin–orbit coupling a gap in r²SCAN+rVV10 is usually too narrow, so it needn't be nearer the real one than the gap without.", "r²SCAN+rVV10 can choose the wrong magnetic order, or give one to a crystal that really has none."], "caution": "The crystal's structure or ground state is in some doubt; see the notes after the results.", "values": {"sites": {"Gd": {"isomer_shift_mm_per_s": 0.54, "quadrupole_coupling_mm_per_s": -1.09, "Vzz_1e21_V_per_m2": -2.47, "asymmetry": 0.77, "Vzz_axis": "towards a neighbouring I"}}}, "structure": {"cell": {"a": 8.869, "b": 14.78, "c": 8.007, "beta": 112.22}, "sites": [["Rb", "2a", 0, 0, 0], ["Rb", "2a", 0, 0.3247, 0], ["K", "2b", 0, 0.8459, 0.5], ["Gd", "2a", 0, 0.6588, 0], ["I", "4c", 0.1962, 0.6604, 0.7573], ["I", "4c", 0.2268, 0.8048, 0.2409], ["I", "4c", 0.2294, 0.5154, 0.2475]], "relaxed_in": "r²SCAN+rVV10", "starting_structure": "a calculated one, made by putting other elements into a structure from the Materials Project or the Crystallography Open Database and relaxing it with the learned potential PET-OMat"}, "ground_state": {"method": "r²SCAN+rVV10", "program": "dft", "energy_above_hull_meV_per_atom": 57, "magnetic_order": "ferromagnetic", "kind_of_order_is_decided_in_this_method": false}, "notes_on_the_results": {"notes": ["No hyperfine field is given, since in our tests at Eu and Gd its contact part was 3 to 8 times the whole measured field.", "The remaining notes are on the crystal's structure and ground state.", "The magnetic order is undecided, since the lowest states are too close to rank with confidence. The spins lie 8.0 Å or more apart and hardly couple, so they would be paramagnetic at all but the lowest temperatures."]}, "run_times": {"this_property": ["r²SCAN+rVV10 single point with electric field gradients (10 atoms, 100 k-points, spin-polarised): 1.8 min on 16 vCPUs (Intel Xeon)."]}}